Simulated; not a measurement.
{"formula": "LaCoGe2", "space_group": "Cmcm", "property": "magnetic ground state among collinear orders", "method": {"name": "r²SCAN", "program": "dft", "known_error": "On metals of V to Ni other than oxides and halides in our tests, it told rightly whether a magnet has a net moment or is an antiferromagnet in 82 of 96, made strong magnets' net moments 14% too large on average, and gave moments to 13 of 22 that have no magnetic order. Its competing phases and elements may have used any of our builds. Put on one zero, their energies agreed within 0.13 meV per atom in nine of ten, but about one magnetic run in fifty ended in another state."}, "notes": ["The moments are spins alone, and a site's is that within a sphere whose radius is about 0.4 of its atom's shortest bond.", "Plain r²SCAN's moments in the antiferromagnetic metals that we tested were about right where the measured ones are large, but 1 to 2 μB too high where those are about 2 μB or less. Plain r²SCAN also gives moments, small or large, to many metals that have no magnetic order."], "caution": "Some of these results are doubtful; see the notes after them.", "values": {"magnetic_order": "antiferromagnetic", "kind_of_order_is_decided_in_this_method": true, "net_moment_μB_per_formula_unit": 0.0, "site_moments_μB": {"Co": [1.05, -1.05]}, "list_of_orders": [{"order": "the ground state's order (spins opposed in half of the Co–Co pairs at 3.84 Å and all at 4.32 Å)", "energy_meV_per_magnetic_atom": -49}, {"order": "spins opposed in half of the Co–Co pairs at 3.84 Å and none at 4.32 Å (0.6 μB on Co)", "energy_meV_per_magnetic_atom": -5.5}, {"order": "no moments", "energy_meV_per_magnetic_atom": 0}]}, "structure": {"cell": {"a": 4.322, "b": 17.033, "c": 4.217}, "sites": [["La", "4c", 0, 0.11, 0.25], ["Co", "4c", 0, 0.3195, 0.25], ["Ge", "4c", 0, 0.4561, 0.25], ["Ge", "4c", 0, 0.7499, 0.25]], "relaxed_in": "r²SCAN", "starting_structure": "a calculated one from the Materials Project"}, "ground_state": {"method": "r²SCAN", "program": "dft", "energy_above_hull_meV_per_atom": 0}, "notes_on_the_results": {"notes": ["By their coarse meshes of k-points, the list's energies can be several meV off.", "Spins are opposed in half of the Co–Co pairs at 3.84 Å and in all at 4.22 Å. The spins form alternating (111) layers, 3.0 Å apart. Only some starts reach its moments, and DFT often gives such a metal moments that the real one lacks, so this one's may not be real.", "This is the lowest state found from 17 collinear starts. The list's distances and energies, per Co, are from rougher runs with fewer k-points, on one structure close to the final one. With the two compared states relaxed and with the full k-points, this state lies 33 meV per Co below the state without moments.", "In its magnetic order, a distortion strains the crystal by up to 0.3%, which is averaged out in the structure that is given."]}}